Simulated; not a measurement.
{"material": "amorphous C₆₃Si₃₇ at 2.008 g/cm³", "family": "covalent amorphous films", "design": {"base": "C", "second": "Si", "second_percent": 37, "third": null, "third_percent": 0, "fourth": null, "fourth_percent": 0, "packing": 74}, "nominal_atomic_percent": {"C": 63.0, "Si": 37.0}, "method": "One cell of this glass, which learned potentials quenched from the melt and DFT then relaxed. One cell's values scatter about the glass's. Springs hindered gas molecules from forming while it was hot, and where there is Si they also hinder any O from bonding to C or H. The density is an input. So fast a quench leaves far more dangling bonds than a real film has, and the composition may really crystallise or unmix. VASP then calculated the cells in r²SCAN+rVV10 at one k-point, without spin. A cell counts as relaxed if no force is over 0.15 eV/Å. A learned potential proposes how the ions follow a strain or a field, and directions in which it slides are pinned. That can leave one cell's modulus a fifth too high. The moduli are Voigt's averages, an upper bound. Neighbours are counted within 0.4 Å of the sum of their covalent radii but not across four-membered rings, and their means are over the atoms other than hydrogen. The mean bond length averages each kind of bond's median, and leaves out bonds to hydrogen. The formation energy is from the elements' crystals and molecules, whose runs had their own cutoff and k-meshes, with no correction. The electrons' responses are plain r²SCAN's. The spectrum is of independent electrons on a finer mesh, with the empty bands raised by HSE06's shift. The index is at 633 nm, from ε∞ in a finite field, with that spectrum's dispersion. A defect's absorption can pull a cell's index below √ε∞.", "check_against_measurements": {"summary": "Against measurements on deposited films, at their measured densities, this method's mean error, and its root-mean-square error in a change, were: Young's modulus 15% high and 31% (9 cases, and 4 with no value); index 31% high and 76% (10 cases, and 7 with no value); dielectric constant κ 4% low and 23% (13 cases, and 1 with no value). Over amorphous materials of all sorts, they were 1% high and 2% for 50 bond lengths, and 1% high and 13% for 53 coordination numbers. The index did no better than predicting no change. No formation energy or thermal conductivity was compared.", "properties": {"Young's modulus": {"bar": "missed, with an error in a change of 31%, against a bar of 22% and 143% for predicting no change", "least_change_taken_as_resolved": "37%"}, "dielectric constant κ": {"bar": "missed, with an error in a change of 23%, against a bar of 15% and 40% for predicting no change", "least_change_taken_as_resolved": "27%"}, "mean bond length": {"bar": "missed, with an error in a change of 2.7% among films, against a bar of 2% and 22% for predicting no change", "least_change_taken_as_resolved": "4%"}, "mean coordination number": {"bar": "missed, with an error in a change of 13% (15% among films), against a bar of 10% and 69% for predicting no change", "least_change_taken_as_resolved": "17%"}}, "failed": {"refractive index": "an error in a change of 76%, against a bar of 3.5% and 18% for predicting no change"}}, "atoms_in_the_cell": {"C": 63, "Si": 37}, "density_g_per_cm3": 2.008, "youngs_modulus_gpa": 144.135, "mean_coordination": 3.44, "mean_bond_length_angstrom": 1.839, "formation_energy_ev_per_atom": 0.557, "pressure_gpa": -5.445, "bulk_modulus_gpa": 84.272, "shear_modulus_gpa": 59.318, "hse06_gap_between_levels_at_gamma_ev": 0.545, "failures": ["It gave no response to a field. Its Born charges missed their sum rule by over 0.1 e an atom, as a stalled run's can, and it is left out."], "structure_from_the_learned_potential": {"cubic_cell_side_angstrom": 11.409, "positions_angstrom": {"C": [[10.392, 3.701, 7.14], [4.969, 9.323, 0.89], [10.999, 2.678, 0.32], [0.628, 6.042, 3.57], [8.167, 6.319, 2.245], [3.119, 5.542, 0.095], [11.05, 8.494, 9.049], [6.969, 9.85, 2.364], [0.161, 6.334, 7.535], [6.473, 4.584, 2.425], [9.101, 9.75, 1.252], [7.872, 4.926, 2.361], [10.099, 3.301, 4.735], [4.33, 3.169, 10.422], [3.038, 3.403, 8.442], [8.485, 0.558, 7.874], [9.24, 2.294, 5.127], [11.175, 1.042, 7.26], [3.513, 4.016, 9.582], [3.328, 5.411, 10.012], [8.796, 8.447, 1.69], [5.485, 5.516, 2.785], [5.075, 8.628, 5.394], [6.648, 9.952, 7.256], [6.074, 11.292, 9.776], [11.294, 2.577, 1.735], [5.354, 1.232, 6.952], [6.392, 3.2, 2.073], [4.887, 0.362, 5.744], [2.11, 7.913, 11.306], [5.626, 1.077, 10.535], [6.182, 1.535, 0.348], [8.642, 3.768, 2.361], [4.964, 8.161, 6.735], [1.67, 10.258, 6.956], [2.14, 11.213, 9.841], [3.752, 4.52, 0.929], [4.546, 3.489, 0.378], [7.89, 10.624, 1.362], [5.418, 9.733, 2.317], [10.701, 4.09, 5.845], [2.548, 9.622, 2.465], [1.828, 3.749, 7.684], [0.209, 7.621, 7.971], [2.432, 10.697, 10.921], [1.724, 10.457, 5.457], [10.696, 10.22, 5.417], [5.689, 8.937, 7.767], [11.217, 5.455, 2.67], [2.416, 6.642, 0.659], [4.77, 1.97, 9.872], [7.739, 2.57, 2.346], [3.454, 6.47, 9.142], [2.98, 8.327, 3.006], [0.551, 10.305, 4.664], [5.802, 9.195, 11.229], [9.315, 10.176, 5.246], [7.12, 7.234, 2.673], [9.198, 7.028, 1.599], [5.824, 6.847, 3.027], [10.396, 9.711, 8.607], [5.613, 2.689, 1.011], [7.546, 8.516, 2.35]], "Si": [[0.189, 8.26, 11.002], [2.992, 8.183, 9.635], [0.86, 10.473, 2.761], [10.108, 1.028, 11.32], [1.211, 2.054, 6.893], [7.896, 1.103, 1.053], [3.248, 0.064, 4.883], [1.016, 1.452, 2.595], [2.64, 4.848, 6.268], [9.608, 1.908, 6.988], [10.759, 6.238, 0.884], [5.076, 9.429, 9.492], [5.664, 2.037, 5.244], [10.389, 3.774, 2.901], [0.083, 4.573, 8.371], [9.328, 11.076, 9.44], [8.506, 10.226, 6.985], [3.92, 10.964, 2.715], [4.065, 1.794, 8.194], [6.631, 0.267, 8.03], [2.234, 6.695, 2.65], [11.252, 10.636, 7.18], [5.986, 10.231, 5.534], [10.83, 4.256, 10.824], [7.825, 1.65, 4.116], [4.738, 8.271, 3.577], [2.355, 0.245, 8.079], [1.881, 8.482, 7.58], [0.53, 5.546, 5.556], [3.748, 4.906, 2.783], [7.801, 10.633, 4.126], [3.758, 3.492, 4.658], [3.598, 6.835, 7.278], [10.833, 10.267, 0.819], [7.348, 10.245, 10.822], [3.018, 9.401, 0.693], [1.982, 2.009, 4.656]]}}, "structure_relaxed_by_dft": {"cubic_cell_side_angstrom": 11.409, "positions_angstrom": {"C": [[10.349, 3.705, 7.153], [5.007, 9.299, 0.888], [10.985, 2.641, 0.339], [0.631, 6.072, 3.627], [8.184, 6.3, 2.221], [3.138, 5.573, 0.122], [11.094, 8.49, 9.076], [6.994, 9.837, 2.37], [0.168, 6.336, 7.52], [6.479, 4.567, 2.456], [9.131, 9.724, 1.24], [7.874, 4.909, 2.362], [10.057, 3.324, 4.747], [4.344, 3.184, 10.445], [3.016, 3.403, 8.494], [8.462, 0.548, 7.866], [9.189, 2.312, 5.131], [11.117, 1.034, 7.235], [3.53, 4.049, 9.603], [3.345, 5.444, 10.033], [8.81, 8.419, 1.657], [5.481, 5.502, 2.791], [5.088, 8.645, 5.35], [6.61, 9.959, 7.256], [6.064, 11.286, 9.807], [11.291, 2.578, 1.775], [5.325, 1.246, 6.963], [6.395, 3.187, 2.101], [4.869, 0.355, 5.722], [2.133, 7.949, 11.343], [5.637, 1.092, 10.56], [6.197, 1.537, 0.373], [8.647, 3.748, 2.352], [4.93, 8.198, 6.715], [1.686, 10.269, 6.921], [2.125, 11.209, 9.825], [3.746, 4.529, 0.96], [4.55, 3.495, 0.408], [7.92, 10.609, 1.367], [5.443, 9.713, 2.318], [10.682, 4.096, 5.86], [2.576, 9.645, 2.541], [1.814, 3.733, 7.712], [0.267, 7.634, 7.965], [2.431, 10.707, 10.918], [1.724, 10.43, 5.408], [10.679, 10.202, 5.384], [5.627, 8.964, 7.748], [11.214, 5.489, 2.698], [2.432, 6.674, 0.692], [4.776, 1.981, 9.898], [7.749, 2.552, 2.354], [3.47, 6.507, 9.157], [2.997, 8.331, 2.996], [0.531, 10.256, 4.638], [5.826, 9.145, 11.204], [9.292, 10.179, 5.173], [7.137, 7.219, 2.658], [9.217, 6.998, 1.574], [5.834, 6.843, 2.986], [10.492, 9.704, 8.661], [5.616, 2.69, 1.035], [7.575, 8.504, 2.34]], "Si": [[0.218, 8.243, 11.056], [2.979, 8.21, 9.644], [0.861, 10.455, 2.753], [10.092, 0.992, 11.288], [1.201, 2.003, 6.966], [7.929, 1.102, 1.053], [3.244, 0.019, 4.79], [0.967, 1.415, 2.648], [2.647, 4.816, 6.27], [9.553, 1.906, 6.982], [10.801, 6.239, 0.915], [5.044, 9.452, 9.506], [5.629, 2.035, 5.243], [10.389, 3.797, 2.917], [0.069, 4.572, 8.366], [9.325, 11.037, 9.427], [8.378, 10.326, 6.82], [3.982, 11.091, 2.558], [4.049, 1.778, 8.236], [6.597, 0.273, 8.052], [2.206, 6.699, 2.697], [11.235, 10.626, 7.143], [5.971, 10.26, 5.496], [10.909, 4.246, 10.85], [7.79, 1.658, 4.102], [4.792, 8.3, 3.532], [2.378, 0.22, 8.063], [1.893, 8.496, 7.539], [0.535, 5.53, 5.574], [3.739, 4.916, 2.816], [7.792, 10.661, 4.077], [3.728, 3.447, 4.653], [3.581, 6.834, 7.265], [10.847, 10.265, 0.783], [7.359, 10.228, 10.829], [3.06, 9.437, 0.706], [1.946, 1.964, 4.692]]}}, "run_times": ["melt and quenches on learned NEPs in LAMMPS, and an anneal on PET-MAD-S 1.6, 6 runs (100 atoms): 5,046 to 6,184 s each on 4 vCPUs (AMD EPYC).", "r²SCAN+rVV10 relaxation in VASP, 4 runs (100 atoms): 289 to 945 s each on 16 vCPUs (AMD EPYC, Intel Xeon).", "r²SCAN response to a field in VASP, with no result, 3 runs: 84 to 101 s each on 16 vCPUs (AMD EPYC).", "r²SCAN+rVV10 elastic constants in VASP, 4 runs (100 atoms): 840 to 1,171 s each on 16 vCPUs (AMD EPYC).", "HSE06 levels in VASP, 4 runs (100 atoms): 87 to 165 s each on 16 vCPUs (AMD EPYC).", "r²SCAN optical spectrum in VASP, 4 runs (100 atoms): 296 to 718 s each on 16 vCPUs (AMD EPYC, Intel Xeon).", "r²SCAN response to a field in VASP (100 atoms): 1,817 s on 16 vCPUs (Intel Xeon).", "a step, with no result: 11,149 s on 16 vCPUs (AMD EPYC)."]}